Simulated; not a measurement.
{"formula": "As2Te2Se", "space_group": "R-3m", "property": "quasiparticle band gap", "method": {"name": "G₀W₀ from r²SCAN, without phonons or spin–orbit coupling, but for the values that name the coupling", "program": "dft", "known_error": "In our tests on 16 semiconductors with heavy atoms, none an oxide, G₀W₀ from r²SCAN missed the measured band gap by 0.2 eV on average without spin–orbit coupling, and by 0.13 with it."}, "notes": ["For the gap with spin–orbit coupling, each band edge is moved as the coupling moves it in r²SCAN.", "The DFT code gives the quasiparticle levels, and our own scripts extrapolate them in plane waves and k-points and interpolate them onto a denser mesh of k-points.", "Coordinates of k are in the reciprocal axes of the conventional cell."], "values": {"band_gap_eV": 0.71, "gap_type": "indirect", "valence_top_at": "near k = (0, 0.18, 1.4)", "conduction_bottom_at": "Γ", "least_direct_gap_eV": 0.82, "least_direct_gap_at": "Γ", "numerical_error_eV": 0.06, "quasiparticle_weight_at_valence_top": 0.76, "quasiparticle_weight_at_conduction_bottom": 0.77, "gap_between_the_same_states_in_r²SCAN_eV": 0.62, "gap_between_the_same_states_with_bare_exchange_eV": 4.4, "band_gap_with_spin_orbit_eV": 0.53, "least_direct_gap_with_spin_orbit_eV": 0.6}, "measured": ["Measured on As2SeTe2 (amorphous): optical gap 0.83 eV (298 K, photon energy where absorption coefficient is about 8 cm-1, optical transmission).", "Measured on As2SeTe2 (amorphous): optical gap 0.83 eV (298 K, glass; edge at 15% transmission, 0.178 cm thick (absorption about 8 cm-1), optical transmission)."], "structure": {"cell": {"a": 3.954, "c": 29.543}, "sites": [["As", "6c", 0, 0, 0.3898], ["Te", "6c", 0, 0, 0.2221], ["Se", "3a", 0, 0, 0]], "relaxed_in": "r²SCAN+rVV10", "starting_structure": "a calculated one, made by putting other elements into a structure from the Materials Project or the Crystallography Open Database and relaxing it with the learned potential PET-OMat"}, "ground_state": {"method": "r²SCAN+rVV10", "program": "dft", "energy_above_hull_meV_per_atom": 2, "band_gap_eV": 0.6, "band_gap_with_spin_orbit_eV": 0.42, "magnetic_order": "none"}, "notes_on_the_results": {"notes": ["G₀W₀ starts from r²SCAN without rVV10, whose gap on this structure is 0.62 eV.", "On 128 k-points, with the screening and the empty bands cut off at 100 eV, G₀W₀'s gap is an unconverged 0.72 eV. Extrapolating the mesh, from 50 and 128 points, changes that by −0.02 eV. Extrapolating the basis, by runs with harder PAW files and cutoffs of up to 260 eV on a coarser mesh, and by a remainder that is fitted to higher cutoffs in small cells, changes it by +0.02 eV. An edge lies between the mesh's points, where the correction is interpolated. The numerical error is about ±0.06 eV, mostly from the basis."]}, "run_times": {"this_property": ["G₀W₀@r²SCAN quasiparticle energies with their ground state, 5 runs (5 atoms): from 4 s (4 k-points, 342 bands, 100 eV screening cutoff) to 19 s (4 k-points, 1,308 bands, 260 eV screening cutoff) on 4 vCPUs (AMD EPYC), summing to 49 s.", "G₀W₀@r²SCAN quasiparticle energies with their ground state (5 atoms, 128 k-points, 342 bands, 100 eV screening cutoff): 16 s on 16 vCPUs (AMD EPYC).", "r²SCAN+rVV10 single point with band energies, 2 runs (5 atoms, 200 k-points): 9 s (bands at 2 k-points) and 13 s (bands at 24 k-points) on 4 vCPUs (Intel Xeon).", "r²SCAN single point, 2 runs (5 atoms): 5 s (100 k-points) and 9 s (392 k-points) on 4 vCPUs.", "r²SCAN single point with band energies, 4 runs (5 atoms, 200 k-points): from 4 s (bands at 2 k-points) to 12 s (bands at 105 k-points) on 4 vCPUs (AMD EPYC), summing to 34 s.", "r²SCAN+SOC single point with band energies (5 atoms, 121 k-points, with a search for the band edges over many further k-points): 11 s on 16 vCPUs (AMD EPYC).", "Together these used 15 vCPU-minutes."]}}